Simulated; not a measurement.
{"formula": "MnSnVSe3", "space_group": "Cmcm", "property": "relaxed structure and formation energy", "method": {"name": "r²SCAN", "program": "dft", "known_error": "On magnetic metals in our tests, it missed measured formation enthalpies by 0.08 eV per atom and volumes by 2% on average. Its competing phases and elements may have used any of our builds. Put on one zero, their energies agreed within 0.13 meV per atom in nine of ten, but about one magnetic run in fifty ended in another state."}, "notes": ["A learned potential took the relaxation's first steps, and DFT finished it. No distortion of lower symmetry was looked for, except any that an order of spins or orbitals brings, so the crystal may be unstable against one.", "The values with spin–orbit coupling rest on a further run, with no atom moved and the spins started along c. All the others leave it out.", "The hull is built from a list of measured and predicted phases of these elements, in the same method. Most of those were relaxed by a learned potential and then loosely by DFT, which in a few left the potential's cell as it was.", "In our tests the cohesive energies of 22 transition metals missed by 0.4 eV per atom on average, and a compound carries its elements' errors in proportion.", "The states at the Fermi level are averaged over about 0.1 eV.", "A label such as Se1 counts that element's sites, in the structure's order.", "Our list of phases has no other structure of this formula, so none was compared.", "A non-collinear magnetic order, of which none was calculated, may be lower.", "Without a U, r²SCAN can turn an insulating sulfide or selenide with moments into a metal, as r²SCAN did GaV₄S₈ in our tests, though most such metals had no gap in HSE06 either.", "r²SCAN can give a metal moments that are too large, or that the real one lacks, and can choose the wrong order."], "caution": "Some of these results are doubtful; see the notes after them.", "values": {"formation_energy_eV_per_atom": -0.666, "energy_above_hull_meV_per_atom": 156, "cohesive_energy_eV_per_atom": 3.79, "band_gap_eV": 0.0, "states_at_fermi_level_per_eV_per_atom": 0.38, "unenhanced_sommerfeld_coefficient_mJ_per_K2_per_mol_of_atoms": 0.88, "density_g_per_cm3": 5.52, "volume_Å3_per_atom": 23.12, "magnetic_order": "antiferromagnetic", "kind_of_order_is_decided_in_this_method": true, "net_moment_μB_per_formula_unit": 0.0, "formation_energy_with_spin_orbit_eV_per_atom": -0.664, "band_gap_with_spin_orbit_eV": 0.0, "states_at_fermi_level_with_spin_orbit_per_eV_per_atom": 0.37, "dimensions_of_bonding": 3, "is_polar": false, "nearest_neighbours_Å": {"V–Se": 2.49, "Mn–Se": 2.51, "Sn–Se": 2.65}, "neighbours": {"Mn": "4 Se (2 at 2.51 and 2 at 2.71 Å) and 2 Sn at 2.85 Å [MnSe₄, all to one side, with angles of 85, 94 and 164°]", "Sn": "2 Se at 2.65 Å and 2 Mn at 2.85 Å [1 more Se at 3.87 Å]", "V": "6 Se (2 at 2.49 and 4 at 2.62 Å) [VSe₆ octahedron, angles 87 to 93°]", "Se1": "2 V at 2.49 Å and 2 Mn at 2.51 Å", "Se2": "2 V at 2.62 Å, 1 Sn at 2.65 Å and 1 Mn at 2.71 Å"}, "shortest_distances_of_other_pairs_Å": {"Mn–Mn": 3.68, "Sn–Sn": 3.68, "V–V": 3.68, "Mn–V": 3.78}, "lowest_mixture_of_other_formulas": [{"formula": "V3Se4", "space_group": "C2/m", "share_of_atoms": 0.389, "formation_energy_eV_per_atom": -1.047, "structure_is_from": "the Materials Project"}, {"formula": "MnSe", "space_group": "F-43m", "share_of_atoms": 0.333, "formation_energy_eV_per_atom": -0.94, "structure_is_from": "the Materials Project"}, {"formula": "SnSe", "space_group": "Pnma", "share_of_atoms": 0.222, "formation_energy_eV_per_atom": -0.455, "structure_is_from": "the Materials Project"}, {"formula": "Sn", "share_of_atoms": 0.056}], "energy_above_that_mixture_meV_per_atom": 156}, "structure": {"cell": {"a": 3.683, "b": 15.461, "c": 9.744}, "sites": [["Mn", "4c", 0, 0.3561, 0.25], ["Sn", "4c", 0, 0.7156, 0.25], ["V", "4a", 0, 0, 0], ["Se", "4c", 0, -0.0338, 0.25], ["Se", "8f", 0, 0.3803, -0.025]], "relaxed_in": "r²SCAN", "before_relaxation": {"source": "a calculated one from the Alexandria database", "space_group": "Cmcm", "cell": {"a": 3.649, "b": 13.555, "c": 9.997}, "sites": [["Mn", "4c", 0, 0.4091, 0.25], ["Sn", "4c", 0, 0.7485, 0.25], ["V", "4a", 0, 0, 0], ["Se", "4c", 0, 0.0382, 0.25], ["Se", "8f", 0, 0.3674, 0.0127]]}}, "notes_on_the_results": {"notes": ["The crystal's relaxation moved far from the starting structure.", "Through its 4 Se, Mn shares edges with 4 V, and corners with 2 Mn (Mn–Se–Mn 94°). Through its 6 Se, V shares edges with 4 Mn and 2 V, and corners with 2 V (V–Se–V 156°). That count leaves out Sn.", "The formation energy is relative to antiferromagnetic δ-Mn (lower in r²SCAN than its usual form), grey Sn, bcc V and trigonal Se.", "The MnSe in the mixture lies 40 meV per atom below its usual form, which is in space group Fm-3m (COD 1541251).", "In its magnetic order, a distortion strains the crystal by up to 0.9% and shifts atoms by up to 0.04 Å, which is averaged out in the structure that is given. Before that averaging, Mn has 4 Se (1 at 2.48, 1 at 2.54 and 2 at 2.71 Å)."]}, "run_times": {"relaxation_and_ground_state": ["The learned potential PET-OMat, first guess at the structure, which DFT may not use (12 atoms): 10 s on 4 vCPUs (AMD EPYC).", "r²SCAN single point, 6 runs (12 atoms, spin-polarised): from 19 s (40 k-points) to 52 s (120 k-points, light settings) on 4 vCPUs (Intel Xeon), summing to 3.1 min.", "r²SCAN single point, 17 runs (spin-polarised): from 7 s (12 atoms, 120 k-points, light settings) to 79 s (48 atoms, 48 k-points, light settings) on 16 vCPUs, summing to 6.6 min.", "r²SCAN relaxation, 4 runs (spin-polarised): from 23 s (12 atoms, 144 k-points, 6 steps) to 2.1 min (12 atoms, 180 k-points, 15 steps) on 16 vCPUs, summing to 4.3 min.", "r²SCAN single point with band energies (24 atoms, 160 k-points, bands at 161 k-points, spin-polarised): 2.0 min on 16 vCPUs (AMD EPYC).", "r²SCAN single point with density of states (24 atoms, 45 k-points, 360-point k-mesh for the density of states, spin-polarised): 47 s on 16 vCPUs (AMD EPYC).", "r²SCAN+SOC single point with density of states (24 atoms, 45 k-points, 360-point k-mesh for the density of states): 2.8 min on 16 vCPUs (AMD EPYC).", "Together these used 4.6 vCPU-hours."]}}